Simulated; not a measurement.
{"formula": "NaLiCuF4", "space_group": "Imma", "property": "effective masses", "method": {"name": "r²SCAN without spin–orbit coupling or phonons, as the bare bands' conductivity masses, averaged over each edge's carriers at 300 K", "program": "The DFT code and BoltzTraP2 26.3.1"}, "notes": ["A carrier's mass is the harmonic mean over directions.", "The distance to the next band is the least at one k-point, among the states within 0.1 eV of the edge.", "The moments are held in their order, which a real crystal may have lost at 300 K. Another order, even of nearly the same energy, can halve or double a heavy mass.", "Values are capped at 50 mₑ. A heavier mass is only rough, and the interpolation's noise can make it far too light.", "The remaining notes are on the crystal's structure and ground state.", "r²SCAN can choose the wrong magnetic order, or give one to a crystal that really has none."], "caution": "Some of these results are doubtful; see the notes after them.", "structure": {"cell": {"a": 6.718, "b": 6.685, "c": 6.973}, "sites": [["Na", "4e", 0, 0.25, 0.6135], ["Li", "4c", 0.25, 0.25, 0.25], ["Cu", "4a", 0, 0, 0], ["F", "8h", 0, 0.053, 0.2644], ["F", "8i", 0.1928, 0.25, 0.979]], "relaxed_in": "r²SCAN", "starting_structure": "a calculated one from the Alexandria database"}, "values": {"electron_mass_mₑ": 9.7, "electron_masses_by_direction_mₑ": {"along b": 4.2, "along c": 17, "along a": "over 50"}, "electron_density_of_states_mass_mₑ": 9.7, "effective_density_of_conduction_states_at_300_K_per_cm3": 7.6e+20, "distance_to_the_next_conduction_band_of_its_spin_eV": 0.11, "hole_mass_mₑ": 5.1, "hole_masses_by_direction_mₑ": {"along b": 1.7, "along a": "over 50", "along c": "over 50"}, "hole_density_of_states_mass_mₑ": 13, "effective_density_of_valence_states_at_300_K_per_cm3": 1.2e+21, "distance_to_the_next_valence_band_of_its_spin_eV": 0.39}, "ground_state": {"method": "r²SCAN", "program": "dft", "energy_above_hull_meV_per_atom": 50, "magnetic_order": "antiferromagnetic", "kind_of_order_is_decided_in_this_method": false}, "notes_on_the_results": {"notes": ["Electrons: 4.18 mₑ along b, 17.3 along c and 91 along a, with a harmonic mean of 9.74. Their density-of-states mass, with all bands and valleys, is 9.73 mₑ. At the edge's own wavevector, the next band of its spin lies 0.29 eV higher. Among the states within 0.1 eV of the edge, that vertical distance falls to about 0.11 eV.", "Holes: 1.70 mₑ along b, 4100 along a and over 15000 along c, with a harmonic mean of 5.10. Their density-of-states mass, with all bands and valleys, is 13.1 mₑ. At the edge's own wavevector, the next band of its spin lies 0.55 eV lower. Among the states within 0.1 eV of the edge, that vertical distance falls to about 0.39 eV.", "The gap of these bands, 0.99 eV, is well under HSE06's, 4.18, but HSE06 can overstate the gaps of such compounds, so either may be the nearer.", "The magnetic cell is twice as large as the crystal's primitive cell. That folds the bands, so the next band can be the same one, brought from another wavevector.", "The remaining notes are on the crystal's structure and ground state.", "The magnetic order is undecided, since the lowest states are too close to rank with confidence.", "The gap depends on the order: in r²SCAN and on the same k-points, another state, with a net moment of 1.0 μB per formula unit, has a gap that is 0.16 eV narrower.", "Without a U, the gap in r²SCAN of a compound with moments on an open d shell can be several times too narrow."], "on_the_method": {"known_error": "We have no test on magnets or on bands as narrow as its electrons' and holes', whose masses depend strongly on the functional, and whose real carriers often hop as small polarons."}}, "run_times": {"this_property": ["r²SCAN single point with band energies, 6 runs (28 atoms, 128 k-points, spin-polarised): from 26 s (bands at 1 k-point) to 2.8 min (bands at 320 k-points) on 16 vCPUs (Intel Xeon), summing to 7.3 min.", "BoltzTraP2, band interpolation and Boltzmann transport (28 atoms, 8 bands, 280 irreducible k-points): 5 s on 4 vCPUs (AMD EPYC).", "Together these used 2.0 vCPU-hours."]}}